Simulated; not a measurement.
{"formula": "Li2SrPbSb2", "space_group": "P-3m1", "property": "refractive index and optical absorption", "method": {"name": "r²SCAN with spin–orbit coupling, by independent particles, with the shift that would give HSE06's gap without the coupling, and without excitons, local fields or phonons", "program": "dft", "known_error": "In our tests it missed 15 measured gaps of compounds of Tl, Pb or Bi by 0.4 eV on average, mostly too low, and eight refractive indices were 4% too high."}, "notes": ["Each transition is smeared by 0.1 eV, which limits how well an onset is placed.", "The remaining notes are on the crystal's structure and ground state.", "The ground state's two gaps alone don't show whether spin–orbit coupling has inverted the bands.", "Without spin–orbit coupling, the gap in r²SCAN+rVV10 of a compound of Pb, Bi or Po can be far wider than the real one, as it is in PbTe and Bi₂Te₃.", "With spin–orbit coupling a gap in r²SCAN+rVV10 is usually too narrow, unless the bands are inverted, so it needn't be nearer the real one than the gap without."], "values": {"refractive_index_at_long_wavelengths": 4.88, "electronic_permittivity": 23.8, "refractive_index_at_589_nm": 4.48, "refractive_index_at_589_nm_by_polarisation": {"across c": 4.43, "along c": 4.62}, "birefringence_at_long_wavelengths": 0.605, "birefringence_at_589_nm": 0.19, "abbe_number": null, "onset_of_direct_absorption_at_1_per_μm_eV": 0.53, "onset_above_band_gap_eV": 0.24, "onset_of_direct_absorption_at_10_per_μm_eV": 0.86, "direct_absorption_at_589_nm_per_μm": 68, "efficiency_of_an_ideal_solar_cell_0.5_μm_thick_by_direct_absorption_percent": 4.4}, "structure": {"cell": {"a": 4.834, "c": 7.813}, "sites": [["Li", "2d", "1/3", "2/3", 0.3387], ["Sr", "1a", 0, 0, 0], ["Pb", "1b", 0, 0, 0.5], ["Sb", "2d", "1/3", "2/3", 0.7454]], "relaxed_in": "r²SCAN+rVV10", "starting_structure": "a calculated one from the Alexandria database"}, "ground_state": {"method": "r²SCAN+rVV10", "program": "dft", "energy_above_hull_meV_per_atom": 10, "magnetic_order": "none"}, "notes_on_the_results": {"notes": ["Every transition is moved up by 0.14 eV, which without the coupling would make the least direct gap 1.20 eV, as in HSE06. The coupling narrows r²SCAN's least direct gap by 0.81 eV, to 0.25 eV, which the shift makes 0.39 eV. It narrows r²SCAN's band gap by 0.63 eV, and the same change turns the 0.93 eV in HSE06 into 0.29 eV.", "Some polarisation reaches 1 per μm at 0.50 eV, and at 0.76 eV all of them do, a spread of 0.25 eV. By axis, it is first reached at 0.50 eV across c and 0.76 eV along c.", "Up to 7 eV, the mean ε₂, smoothed by 0.1 eV, has a peak of 30 at 1.9 eV.", "Light of 589 nm lies above the direct gap, so the index there is the real part of a complex one, which we haven't tested and which can change fast with the wavelength. The mean index doesn't rise from 656 nm to 486, where it is 4.99 and 3.42, so it has no Abbe number.", "Sunlight (AM1.5G) offers 69.0 mA/cm² above the band gap of 0.29 eV, of which a film 500 nm thick on a mirror, with no reflection at its front, absorbs 65.6 by direct transitions. With only the radiative loss of a perfect absorber with that gap, a film's efficiency would be 4.4%.", "Without the coupling, by the same functional and shift, absorption would reach 1 per μm at 1.20 eV, which is 0.27 eV above its band gap of 0.93 eV; at 589 nm the absorption would be 74 per μm and the index 5.02; a film's efficiency would be 23.1%."]}, "run_times": {"this_property": ["r²SCAN single point, 2 runs (6 atoms): 5 s (75 k-points) and 6 s (288 k-points) on 4 vCPUs (AMD EPYC).", "r²SCAN single point with band energies, 4 runs (6 atoms, 196 k-points): from 6 s (bands at 21 k-points) to 10 s (bands at 52 k-points) on 4 vCPUs (AMD EPYC), summing to 31 s.", "HSE06 single point with band energies (6 atoms, 144 k-points, bands at 3 k-points): 24 s on 16 vCPUs (AMD EPYC).", "r²SCAN+SOC single point with band energies (6 atoms, 144 k-points, with a search for the band edges over many further k-points): 8 s on 16 vCPUs (AMD EPYC).", "r²SCAN+SOC ground state and band symmetries (6 atoms, 144 k-points): 17 s on 16 vCPUs (Intel Xeon).", "r²SCAN+SOC single point with independent-particle optics (6 atoms, 240 k-points, 15,360-point k-mesh for the optics, 130 bands): 6.1 min on 16 vCPUs (AMD EPYC).", "r²SCAN single point with independent-particle optics (6 atoms, 240 k-points, 15,360-point k-mesh for the optics, 65 bands): 46 s on 16 vCPUs (AMD EPYC).", "r²SCAN single point with independent-particle optics (6 atoms, 243 k-points, 65 bands, k·p interpolation between the k-points): 29 s on 4 vCPUs (AMD EPYC).", "Together these used 2.1 vCPU-hours."]}}